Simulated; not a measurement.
{"material": "ZrO2 with Ni on 6.25% of the cation sites and compensating vacancies on 3.12% of the O sites, stress-free", "series": ["ZrO2 with 2 X on cation sites and 2 anion vacancies, in a cell of 32 formula units, stress-free: the element X changes", "Fluorite oxides with 2 Ni on cation sites and 2 anion vacancies, in a cell of 32 formula units, stress-free: the host changes", "ZrO2 with n Ni on cation sites and n anion vacancies, in a cell of 32 formula units, stress-free: the number n changes"], "method": "Plane-wave PAW DFT in our DFT code, with static nuclei, in a neutral periodic cell of 32 formula units, Zr30Ni2O62. Structures were searched with the learned potential PET-MAD, which also proposed the steps, and relaxed on r²SCAN+rVV10's forces at the k-point (¼, ¼, ¼). Values in r²SCAN, PBEsol and LDA are each relaxed again in that functional, on its own lattice, and HSE06's are single points on the r²SCAN+rVV10 structures. Energies, gaps and charges are taken on four k-points that include Γ, after a search for lower electronic states, which also tries spin in the main method, and in the others if the gap is narrow. A gap is between the last filled and the first empty level there, a defect's included. The smooth cutoff is centred at 570 eV, or 510 eV in HSE06. The cell's edges are free and its angles held, but for the monoclinic phase's own. The polar phase's long axis is a, its polar and spacer layers alternate along b, and its polar axis is c. Space groups are those of the pure oxides. Each phase was tested for a plateau by relaxing its atoms further, towards 0.001 eV/Å, and then its cell if they moved, and any fall of over 0.5 meV per formula unit was kept. The cations are in one fixed quasi-random arrangement. The moments of Ni start high and parallel, and there is no Hubbard U. The search for lower states seldom changes that order, though opposed moments can lie lower, and by unlike amounts in different structures. Coordinations are Hoppe's effective ones, with their weighted bond lengths. PET-MAD tried each compensating vacancy or guest anion on each site in turn, separately in each stress-free phase. With several such vacancies that reaches only a few of their arrangements, so a phase's lowest one may lie several to tens of meV per formula unit under the one that is given. The search for the tetragonal phase leans against forms in which Hf and Zr lose their eighth bond, and of two searches for a sevenfold phase, one that keeps it whole is preferred to one that half collapses. Two cells' levels are lined up by the mean electrostatic potential at their O atoms. There is no vibrational, surface or interface energy.", "known_errors": ["The checks against measurements give mean differences, for r²SCAN+rVV10 unless another method is named. Our marks were set beforehand. A value's is in brackets, and changes between compositions or stresses have to be within 50% of their size, with 80% going the right way.", "The polar phase's lattice constants, against measured ones of HfO2 with Ce, Y or Zr and of ZrO2: 0.6% off on 16 values (mark 1%). This met our marks.", "The HSE06 gap, against a film of Hf0.5Zr0.5O2: 6% too high on 1 value (mark 10%). This met our marks.", "The tetragonal phase's energy over the monoclinic's at 0 K, against the heats of that change in hot HfO2 and ZrO2: 28% too high on 2 values (mark 30%); the change is 98% off. This missed our marks.", "Whether the dopants with which one lab found a high remanent polarisation (Y, La, Sr, Ba, Nd, Sm and Er) favour polar over monoclinic HfO2, at 6.25%, more than those with a low one (Al, Ga, In, Mg, Co and Ni): 42 of 42 pairs go the right way. This met our marks. The order within either group wasn't tested.", "Which way HfO2's phases move with more Y, Sr, Ba, Mg or Ce, against experiment: 5 of 6 go the right way. This met our marks. The wrong one is Mg's.", "Other dopants weren't checked, nor the effects of vacancies or strain.", "VASP's r²SCAN+rVV10 differs by 6% on 23 energies (of 36 meV per formula unit on average).", "In undoped crystals, on 33 energies (of 47 meV per formula unit on average), the differences from the RPA are 6% for r²SCAN+rVV10, 33% for r²SCAN, 13% for PBEsol, 35% for LDA and 50% for HSE06.", "A doped cell's stress-free phases are searched twice, the second time harder. So a lower form may remain.", "Another quasi-random arrangement of the dopants changed 84 energies between phases by 24% on average, and 28 meV per formula unit at most."], "energy_over_the_polar_phase_meV_per_formula_unit": {"monoclinic (P2₁/c)": {"r²SCAN+rVV10": -39.4, "r²SCAN": -54.7, "PBEsol": -56.3, "HSE06": -66.6, "methods_agree_on_the_sign": "yes"}, "antipolar orthorhombic (Pbca)": {"r²SCAN+rVV10": -8.0, "r²SCAN": -4.1, "PBEsol": -4.5, "HSE06": -0.7, "methods_agree_on_the_sign": "too close to tell"}, "tetragonal (P4₂/nmc)": {"r²SCAN+rVV10": -19.2, "r²SCAN": -12.8, "PBEsol": -18.0, "HSE06": -10.0, "methods_agree_on_the_sign": "yes"}}, "lowest_of_these": {"r²SCAN+rVV10": "monoclinic", "r²SCAN": "monoclinic", "PBEsol": "monoclinic", "LDA": "monoclinic", "HSE06": "monoclinic"}, "r²SCAN+rVV10_over_the_polar_phase_in_two_other_quasi_random_arrangements_searched_once_meV_per_formula_unit": [{"monoclinic": -14.5, "antipolar": -18.4, "tetragonal": -6.5}, {"monoclinic": -29.9, "antipolar": -0.7, "tetragonal": -17.9}], "changes": {"from": "ZrO2, stress-free", "the monoclinic (P2₁/c) phase's energy over the polar phase's, in meV per formula unit": {"r²SCAN+rVV10": -5.2, "r²SCAN": -4.3, "PBEsol": -3.6, "HSE06": -3.9, "methods_agree_on_the_sign": "yes"}, "the antipolar orthorhombic (Pbca) phase's energy over the polar phase's, in meV per formula unit": {"r²SCAN+rVV10": 5.8, "r²SCAN": 5.9, "PBEsol": 6.7, "HSE06": 6.7, "methods_agree_on_the_sign": "yes"}, "the tetragonal (P4₂/nmc) phase's energy over the polar phase's, in meV per formula unit": {"r²SCAN+rVV10": -46.0, "r²SCAN": -43.2, "PBEsol": -44.0, "HSE06": -41.7, "methods_agree_on_the_sign": "yes"}, "the polar phase's gap, in eV": {"r²SCAN+rVV10": -2.06, "r²SCAN": -2.01, "PBEsol": -3.08, "LDA": -3.45, "HSE06": -1.12, "methods_agree_on_the_sign": "yes"}, "the polar phase's last filled and first empty levels, in eV": {"HSE06": [0.55, -0.56]}}, "phases": {"polar orthorhombic (Pca2₁)": {"search": "PET-MAD relaxed 219 starts, of which 200 kept this phase, and r²SCAN+rVV10 refined 18.", "r²SCAN+rVV10": {"a_b_c_A": [5.243, 5.062, 5.095], "volume_per_cation_site_A3": 33.8, "by_element": {"Ni": {"coordination": 5.0, "bond_A": 2.055, "bader_charge_e": 1.31}, "Zr": {"coordination": 6.5, "bond_A": 2.138, "bader_charge_e": 2.68}, "O": {"coordination": 3.4, "bond_A": 2.134, "bader_charge_e": -1.34}}, "mean_anion_shifts_from_fluorite_A": {"tetragonal_along_a": 0.324, "polar_along_c": 0.231, "antipolar_along_c": 0.243}, "moment_muB": 4.0, "rms_shift_from_the_pure_phase_A": 0.17}, "r²SCAN": {"a_b_c_A": [5.261, 5.072, 5.108]}, "PBEsol": {"a_b_c_A": [5.232, 5.049, 5.082]}, "LDA": {"a_b_c_A": [5.182, 5.014, 5.042]}, "gap_eV": {"r²SCAN+rVV10": 2.34, "r²SCAN": 2.39, "PBEsol": 0.79, "LDA": 0.45, "HSE06": 4.4}, "lowest_sites_found": [{"what": "anion vacancy", "bonded_sites": ["Ni", "Zr", "Zr"], "nearest_dopant_A": 2.2, "nearest_vacancy_A": 3.0}, {"what": "anion vacancy", "bonded_sites": ["Ni", "Zr", "Zr"], "nearest_dopant_A": 2.0, "nearest_vacancy_A": 3.0}]}, "monoclinic (P2₁/c)": {"search": "PET-MAD relaxed 171 starts, of which 171 kept this phase, and r²SCAN+rVV10 refined 15.", "r²SCAN+rVV10": {"a_b_c_A": [5.302, 5.138, 5.2], "angles_deg": [90.0, 90.0, 99.4], "volume_per_cation_site_A3": 34.94, "by_element": {"Ni": {"coordination": 5.3, "bond_A": 2.053, "bader_charge_e": 1.3}, "Zr": {"coordination": 6.6, "bond_A": 2.134, "bader_charge_e": 2.68}, "O": {"coordination": 3.4, "bond_A": 2.131, "bader_charge_e": -1.34}}, "moment_muB": 4.0}, "r²SCAN": {"a_b_c_A": [5.33, 5.159, 5.199], "angles_deg": [90.0, 90.0, 99.6]}, "PBEsol": {"a_b_c_A": [5.298, 5.133, 5.184], "angles_deg": [90.0, 90.0, 99.8]}, "LDA": {"a_b_c_A": [5.248, 5.091, 5.15], "angles_deg": [90.0, 90.0, 99.8]}, "gap_eV": {"r²SCAN+rVV10": 2.2, "r²SCAN": 2.23, "PBEsol": 0.67, "LDA": 0.39, "HSE06": 4.41}, "last_filled_and_first_empty_levels'_shifts_from_the_polar_phase_eV": {"HSE06": [-0.08, -0.08]}, "lowest_sites_found": [{"what": "anion vacancy", "bonded_sites": ["Ni", "Zr", "Zr"], "nearest_dopant_A": 2.1, "nearest_vacancy_A": 2.9}, {"what": "anion vacancy", "bonded_sites": ["Ni", "Zr", "Zr"], "nearest_dopant_A": 2.0, "nearest_vacancy_A": 2.9}]}, "antipolar orthorhombic (Pbca)": {"search": "PET-MAD relaxed 171 starts, of which 171 kept this phase, and r²SCAN+rVV10 refined 17.", "r²SCAN+rVV10": {"a_b_c_A": [5.237, 5.025, 5.099], "volume_per_cation_site_A3": 33.54, "by_element": {"Ni": {"bond_A": 2.062, "bader_charge_e": 1.29}, "Zr": {"coordination": 6.7, "bond_A": 2.141, "bader_charge_e": 2.68}, "O": {"coordination": 3.4, "bond_A": 2.136, "bader_charge_e": -1.34}}, "moment_muB": 4.0}, "r²SCAN": {"a_b_c_A": [5.247, 5.039, 5.113]}, "PBEsol": {"a_b_c_A": [5.225, 5.014, 5.085]}, "LDA": {"a_b_c_A": [5.185, 4.976, 5.044]}, "gap_eV": {"r²SCAN+rVV10": 2.44, "r²SCAN": 2.48, "PBEsol": 1.0, "LDA": 0.62, "HSE06": 4.42}, "last_filled_and_first_empty_levels'_shifts_from_the_polar_phase_eV": {"HSE06": [-0.23, -0.21]}, "lowest_sites_found": [{"what": "anion vacancy", "bonded_sites": ["Ni", "Zr", "Zr"], "nearest_dopant_A": 2.0, "nearest_vacancy_A": 6.5}, {"what": "anion vacancy", "bonded_sites": ["Ni", "Zr", "Zr"], "nearest_dopant_A": 2.0, "nearest_vacancy_A": 6.5}]}, "tetragonal (P4₂/nmc)": {"search": "PET-MAD relaxed 171 starts, of which 171 kept this phase, and r²SCAN+rVV10 refined 17.", "r²SCAN+rVV10": {"a_b_c_A": [5.163, 5.079, 5.071], "volume_per_cation_site_A3": 33.25, "by_element": {"Ni": {"bond_A": 2.043, "bader_charge_e": 1.31}, "Zr": {"coordination": 6.7, "bond_A": 2.15, "bader_charge_e": 2.69}, "O": {"coordination": 3.4, "bond_A": 2.145, "bader_charge_e": -1.34}}, "moment_muB": 4.0, "rms_shift_from_the_pure_phase_A": 0.2, "share_of_Hf_and_Zr_with_eight_bonds_of_those_that_vacancies_allow": 1}, "r²SCAN": {"a_b_c_A": [5.186, 5.092, 5.084]}, "PBEsol": {"a_b_c_A": [5.147, 5.068, 5.059]}, "LDA": {"a_b_c_A": [5.08, 5.024, 5.019]}, "gap_eV": {"r²SCAN+rVV10": 2.87, "r²SCAN": 2.85, "PBEsol": 1.33, "LDA": 1.07, "HSE06": 4.89}, "last_filled_and_first_empty_levels'_shifts_from_the_polar_phase_eV": {"HSE06": [-0.1, 0.39]}, "lowest_sites_found": [{"what": "anion vacancy", "bonded_sites": ["Ni", "Zr", "Zr", "Zr"], "nearest_dopant_A": 2.1, "nearest_vacancy_A": 5.7}, {"what": "anion vacancy", "bonded_sites": ["Ni", "Zr", "Zr", "Zr"], "nearest_dopant_A": 2.1, "nearest_vacancy_A": 5.7}]}, "non-polar orthorhombic (Pbcn)": {"search": "PET-MAD relaxed 395 starts, of which 20 kept this phase, and r²SCAN+rVV10 refined 3.", "not_found": "In r²SCAN+rVV10 it relaxed to a structure nearer to the polar phase. It ended 0.13 Å rms from the pure polar phase, with 0 atoms over 0.7 Å from its sites, and 8% of the way to the monoclinic phase. That end lies at +16.5 meV per formula unit from the polar phase."}}, "r²SCAN+rVV10_structure_of_the_polar_phase": {"cell_A": [[10.485, 0.0, 0.0], [0.0, 10.124, 0.0], [0.0, 0.0, 10.19]], "fractional_positions": {"Ni": "0.0256 0.9897 0.0269; 0.2267 0.5419 0.2426", "Zr": "0.0191 0.0078 0.4929; 0.9911 0.2417 0.2362; 0.9877 0.2388 0.7481; 0.0195 0.5088 0.0036; 0.9950 0.5129 0.5103; 0.9837 0.7392 0.2550; 0.9830 0.7530 0.7623; 0.2361 0.0118 0.2488; 0.2293 0.0000 0.7564; 0.2505 0.2365 0.9857; 0.2753 0.2231 0.5100; 0.2334 0.5082 0.7433; 0.2634 0.7414 0.9956; 0.2610 0.7385 0.4984; 0.5101 0.0089 0.0056; 0.5209 0.0008 0.4994; 0.5026 0.2410 0.2615; 0.4888 0.2451 0.7541; 0.5115 0.5111 0.9940; 0.5081 0.5074 0.4918; 0.4812 0.7398 0.2465; 0.4830 0.7412 0.7460; 0.7433 0.0087 0.2417; 0.7338 0.0106 0.7534; 0.7680 0.2402 0.9956; 0.7736 0.2407 0.4953; 0.7320 0.5090 0.2455; 0.7335 0.5103 0.7498; 0.7679 0.7459 0.9999; 0.7614 0.7458 0.5039", "O": "0.1362 0.1370 0.1210; 0.1281 0.1599 0.3745; 0.1378 0.1329 0.6233; 0.1186 0.1486 0.8668; 0.1036 0.3985 0.1657; 0.0857 0.3926 0.6445; 0.1778 0.4059 0.9108; 0.1275 0.6599 0.1252; 0.1077 0.6178 0.3805; 0.1303 0.6420 0.6267; 0.1150 0.6387 0.8752; 0.0645 0.9141 0.2076; 0.1891 0.9121 0.4299; 0.0648 0.9077 0.6733; 0.1754 0.9036 0.9264; 0.3820 0.1448 0.1319; 0.3778 0.1001 0.3792; 0.3893 0.1053 0.6281; 0.3620 0.1035 0.8791; 0.3992 0.3531 0.4053; 0.3253 0.3419 0.6697; 0.4222 0.3448 0.9275; 0.3827 0.6075 0.1182; 0.3562 0.6125 0.3671; 0.3815 0.6039 0.6185; 0.3647 0.6074 0.8680; 0.3230 0.8547 0.1664; 0.4354 0.8363 0.4301; 0.3151 0.8369 0.6773; 0.4318 0.8434 0.9235; 0.6384 0.1455 0.1267; 0.6247 0.1390 0.3768; 0.6401 0.1467 0.6264; 0.6077 0.1411 0.8797; 0.5588 0.4072 0.1703; 0.6658 0.3935 0.4117; 0.5690 0.4062 0.6679; 0.6756 0.4034 0.9169; 0.6325 0.6427 0.1235; 0.6086 0.6391 0.3728; 0.6305 0.6406 0.6217; 0.6149 0.6457 0.8724; 0.5659 0.9140 0.1829; 0.6885 0.9103 0.4271; 0.5668 0.9078 0.6766; 0.6786 0.9136 0.9344; 0.8861 0.1045 0.1159; 0.8752 0.1072 0.3681; 0.8895 0.1097 0.6170; 0.8544 0.1254 0.8587; 0.8258 0.3460 0.1693; 0.9376 0.3481 0.4111; 0.8302 0.3577 0.6568; 0.9323 0.3495 0.9189; 0.8849 0.6016 0.1299; 0.8519 0.6067 0.3801; 0.8813 0.6152 0.6332; 0.8629 0.6074 0.8793; 0.8157 0.8342 0.1844; 0.9371 0.8337 0.4387; 0.8130 0.8433 0.6834; 0.9288 0.8452 0.9339"}}, "run_times": ["one phase's search with PET-MAD, and its r²SCAN+rVV10 relaxations in our DFT code, 20 runs (94 atoms): 1,181 to 5,970 s each on 8 vCPUs (AMD EPYC).", "tighter r²SCAN+rVV10 relaxations of the phases in our DFT code, 12 runs (94 atoms): 93 to 347 s each on 8 vCPUs (AMD EPYC, Intel Xeon).", "r²SCAN+rVV10 single points in our DFT code, with a search for lower electronic states and Bader charges (94 atoms): 1,165 s on 16 vCPUs (AMD EPYC).", "the phases, bands and saddle relaxed again in r²SCAN, in our DFT code, with steps from PET-MAD (94 atoms): 4,413 s on 8 vCPUs (Intel Xeon).", "tighter r²SCAN relaxations of the phases in our DFT code (94 atoms): 1,218 s on 8 vCPUs (Intel Xeon).", "r²SCAN single points in our DFT code, with a search for lower electronic states (94 atoms): 656 s on 16 vCPUs (AMD EPYC).", "the phases, bands and saddle relaxed again in PBEsol, in our DFT code, with steps from PET-MAD (94 atoms): 4,895 s on 8 vCPUs (AMD EPYC).", "tighter PBEsol relaxations of the phases in our DFT code (94 atoms): 549 s on 8 vCPUs (Intel Xeon).", "PBEsol single points in our DFT code, with a search for lower electronic states (94 atoms): 554 s on 16 vCPUs (Intel Xeon).", "the phases, bands and saddle relaxed again in LDA, in our DFT code, with steps from PET-MAD (94 atoms): 2,602 s on 8 vCPUs (AMD EPYC).", "tighter LDA relaxations of the phases in our DFT code (94 atoms): 364 s on 8 vCPUs (Intel Xeon).", "LDA single points in our DFT code, with a search for lower electronic states (94 atoms): 376 s on 16 vCPUs (AMD EPYC).", "HSE06 single points in our DFT code, with a search for lower electronic states (94 atoms): 152 s on one H200.", "r²SCAN+rVV10 single points in our DFT code, with a search for lower electronic states, 2 runs (94 atoms): 315 to 319 s each on 16 vCPUs (AMD EPYC, Intel Xeon)."]}